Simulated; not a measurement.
{"formula": "Fe2P2O7", "space_group": "P-1", "property": "effective masses", "method": {"name": "r²SCAN+U without spin–orbit coupling or phonons, as the bare bands' conductivity masses, averaged over each edge's carriers at 300 K", "program": "The DFT code and BoltzTraP2 26.3.1"}, "notes": ["A carrier's mass is the harmonic mean over directions.", "The distance to the next band is the least at one k-point, among the states within 0.1 eV of the edge.", "The moments are held in their order, which a real crystal may have lost at 300 K. Another order, even of nearly the same energy, can halve or double a heavy mass.", "Values are capped at 50 mₑ. A heavier mass is only rough, and the interpolation's noise can make it far too light.", "These masses can depend strongly on the U, and with the same U two codes differed by a quarter in one of our tests. Real carriers in such a crystal may hop as small polarons, which are left out.", "The remaining notes are on the crystal's structure and ground state.", "In our tests on oxides, the gap in r²SCAN with a U missed measured ones by 0.5 eV on average, and was about as often too wide as too narrow.", "r²SCAN+U can choose the wrong magnetic order, or give one to a crystal that really has none."], "caution": "Some of these results are doubtful; see the notes after them.", "structure": {"cell": {"a": 4.503, "b": 5.253, "c": 5.525, "alpha": 103.7, "beta": 97.93, "gamma": 99.09}, "sites": [["Fe", "2i", 0.4826, 0.318, 0.6991], ["P", "2i", 0.0914, 0.784, 0.7868], ["O", "1a", 0, 0, 0], ["O", "2i", 0.2126, 0.3812, 0.3699], ["O", "2i", 0.2757, 0.9351, 0.6355], ["O", "2i", 0.2786, 0.6223, 0.9195]], "relaxed_in": "r²SCAN+U (U = 2.5 eV on Fe)", "starting_structure": "a measured one from the Crystallography Open Database"}, "values": {"electron_mass_mₑ": 22, "electron_masses_by_direction_mₑ": {"at 38° from the normal to the bc plane": 11, "at 37° from c": 27, "at 4° from the normal to the ac plane": "over 50"}, "electron_density_of_states_mass_mₑ": 15, "effective_density_of_conduction_states_at_300_K_per_cm3": 1.5e+21, "distance_to_the_next_conduction_band_of_its_spin_eV": 0.0, "hole_mass_mₑ": "over 50", "hole_masses_by_direction_mₑ": {"at 41° from the normal to the bc plane": 34, "at 39° from c": 47, "normal to the ac plane": "over 50"}, "hole_density_of_states_mass_mₑ": 25, "effective_density_of_valence_states_at_300_K_per_cm3": 3.1e+21, "distance_to_the_next_valence_band_of_its_spin_eV": 0.03}, "ground_state": {"method": "r²SCAN+U", "program": "dft", "energy_above_hull_meV_per_atom": 0, "magnetic_order": "antiferromagnetic"}, "notes_on_the_results": {"notes": ["Electrons: 11.4 mₑ at 38° from the normal to the bc plane, 27.0 at 37° from c and 87 at 4° from the normal to the ac plane, with a harmonic mean of 22.0. Their density-of-states mass, with all bands and valleys, is 15.0 mₑ. At the edge's own wavevector, the next band of its spin lies 0.03 eV higher. Among the states within 0.1 eV of the edge, that vertical distance falls to zero.", "Holes: 34.3 mₑ at 41° from the normal to the bc plane, 47.3 at 39° from c and 5700 normal to the ac plane, with a harmonic mean of 59. Their density-of-states mass, with all bands and valleys, is 24.8 mₑ. At the edge's own wavevector, the next band of its spin lies 0.05 eV lower. Among the states within 0.1 eV of the edge, that vertical distance falls to about 0.03 eV.", "The magnetic cell is twice as large as the crystal's primitive cell. That folds the bands, so the next band can be the same one, brought from another wavevector."], "on_the_method": {"known_error": "We have no test on magnets or on bands as narrow as its electrons' and holes', whose masses depend strongly on the functional and the U, and whose real carriers often hop as small polarons."}}, "run_times": {"this_property": ["r²SCAN+U single point with band energies, 6 runs (22 atoms, 180 k-points, spin-polarised): from 22 s (bands at 2 k-points) to 67 s (bands at 320 k-points) on 16 vCPUs (AMD EPYC), summing to 4.0 min.", "BoltzTraP2, band interpolation and Boltzmann transport (22 atoms, 14 bands, 308 irreducible k-points): 12 s on 4 vCPUs (AMD EPYC).", "Together these used 65 vCPU-minutes."]}}